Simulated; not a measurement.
{"formula": "Na3MgCo2O6", "space_group": "C2", "property": "altermagnetism and spin splitting", "method": {"name": "r²SCAN+U (U = 2.3 eV on Co)", "program": "dft", "known_error": "Its classing of a given order agreed with a second analysis for all 137 antiferromagnets in our tests, so it is as sure as the calculated order and structure."}, "notes": ["These values belong to the calculated collinear order, which may well not be the real one, and another order would have others.", "The remaining notes are on the crystal's structure and ground state.", "The crystal's structure is within 0.1 Å of space group C2/m.", "In our tests on oxides, the gap in r²SCAN with a U missed measured ones by 0.5 eV on average, and was about as often too wide as too narrow.", "r²SCAN+U can choose the wrong magnetic order, or give one to a crystal that really has none.", "With a U, an order of the d orbitals can distort a crystal far more than it really does."], "structure": {"cell": {"a": 5.063, "b": 8.778, "c": 5.508, "beta": 107.92}, "sites": [["Na", "2a", 0, 0, 0], ["Na", "2a", 0, 0.3292, 0], ["Na", "2a", 0, 0.6665, 0], ["Mg", "2b", 0, 0.1651, 0.5], ["Co", "2b", 0, 0.4984, 0.5], ["Co", "2b", 0, 0.832, 0.5], ["O", "4c", 0.2144, 0.6625, 0.6951], ["O", "4c", 0.2367, 0.3419, 0.6944], ["O", "4c", 0.2448, 0.9908, 0.6942]], "relaxed_in": "r²SCAN+U (U = 2.3 eV on Co)", "starting_structure": "a guess, made by putting other elements into another crystal's structure, and relaxing or resizing it with learned potentials"}, "values": {"is_altermagnet": false, "largest_spin_moment_within_a_sphere_μB": 1.12}, "ground_state": {"method": "r²SCAN+U", "program": "dft", "energy_above_hull_meV_per_atom": 0, "magnetic_order": "antiferromagnetic"}, "notes_on_the_results": {"notes": ["In the calculated order, spins are opposed in 2/3 of the Co1–Co1 pairs at 5.07 Å and in all at 5.51 Å. An element's sites are numbered as they come in the structure. The real crystal's pattern can be another.", "It isn't an altermagnet, since a translation takes one spin's atoms to the other's, which makes the two spins' bands the same at every k-point. None of the orders that were searched is one.", "The remaining notes are on the crystal's structure and ground state.", "The crystal's relaxation began in space group C2/m with 12 atoms in the primitive cell, and didn't keep that symmetry."]}}